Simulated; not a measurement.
{"formula": "RbAgUS3", "space_group": "Cmcm", "property": "core-level shift in X-ray photoemission", "of": {"line": "U 4f", "reference": "uranium, in space group 63"}, "method": {"name": "r²SCAN without spin–orbit coupling, with a core electron taken out of one atom in a supercell of 36 atoms, and the valence electrons relaxed (ΔSCF). Our own script subtracts the reference crystal's result", "program": "VASP 6.6.1", "known_error": "Our only tests on magnets were ten lines of Fe, Co, Ni, NiO, Co₃Sn₂S₂, CuBi₂O₄ and VN (to which r²SCAN gives moments), of which divalent Cu's lay 1.5 eV below the measured one, and the others from 0.7 below to 0.4 above, while in ionic oxides without moments most lines were about 1 eV too high."}, "notes": ["Counted from the valence band's top, as the known error's measurements of such crystals are too, a shift tells as much of that top as of the atom's charge. Counted from the Fermi level, as most spectra are, the line would lie higher by up to that top's real distance from the conduction band. The top is r²SCAN's, whose error differs between kinds of state, so a small shift between two crystals with unlike tops may be the functional's.", "The f states of U are treated as ordinary bands, without spin–orbit coupling or a correction for their correlation. If they lie at the valence band's top, the energy, which is counted from there, is less sure than usual.", "A positive shift is a higher binding energy than the reference's. The initial-state part is from the level's depth in the ground state, and the screening part is positive where the hole is screened less well than in the reference. Satellites, vibrations and surfaces are left out.", "The level's depth is from the crystal's own cell, and the screening part from two runs of the supercell with the same settings, with the hole and without. There the hole's atom is a species of its own, and the others may have softer PAW files.", "The reference was calculated at its measured structure.", "The remaining notes are on the crystal's structure and ground state.", "A partly filled 5f shell has several states in r²SCAN, and a calculation can end in one that is up to 0.1 eV per atom above the lowest, with another gap and another ranking of the magnetic orders.", "The ground state's moments on uranium are the spins alone, without the orbital moments that spin–orbit coupling brings. The real moments on uranium, and their order, may be quite different, or they may vanish.", "r²SCAN puts the filled 5f levels of uranium too high and the empty ones too low, so the real gap may be much wider than r²SCAN's.", "r²SCAN+rVV10 can choose the wrong magnetic order, or give one to a crystal that really has none."], "caution": "Some of these results are doubtful; see the notes after them.", "values": {"binding_energy_shift_eV": null, "counted_from": "the valence band's top", "reference_counted_from": "the Fermi level"}, "structure": {"cell": {"a": 4.108, "b": 14.315, "c": 10.503}, "sites": [["Rb", "4c", 0, 0.2587, 0.25], ["Ag", "4c", 0, 0.5461, 0.25], ["U", "4a", 0, 0, 0], ["S", "4c", 0, 0.9408, 0.25], ["S", "8f", 0, 0.376, 0.5401]], "relaxed_in": "r²SCAN+rVV10", "starting_structure": "a measured one from the Crystallography Open Database"}, "ground_state": {"method": "r²SCAN+rVV10", "program": "our DFT code", "energy_above_hull_meV_per_atom": 0, "magnetic_order": "antiferromagnetic"}, "notes_on_the_results": {"notes": ["Without any hole, VASP's electrons ended with other moments, and so not in the crystal's own state. These numbers are that other state's, and aren't counted as this crystal's values.", "These are the figures that aren't counted. U: 375.57 eV, which is 1.83 lower than in uranium: −0.64 from the level's depth in the ground state, and −1.18 from the screening of the hole.", "The spins were started in the crystal's antiferromagnetic order. The reference, uranium, is calculated with no moments allowed, so any shift includes what the moments themselves do. The calculated moment on U, if it is real, would split the line into a multiplet. That is left out, since the level is averaged over both spins, so a spectrum's tallest peak may lie elsewhere. The hole changes its atom's valence moment from 1.9 to 3.6 μB. A real line then has satellites, and this is the energy of its best screened part.", "The permittivity couldn't be calculated, so the supercell is left charged, with no correction for that. The energies may be too low by 0.1 to 0.3 eV.", "The remaining notes are on the crystal's structure and ground state.", "In its magnetic order, a distortion shifts atoms by up to 0.01 Å, which is averaged out in the structure that is given."]}, "run_times": {"this_property": ["Our DFT code, PBEsol+U DFPT permittivity and Born charges with their ground state, with its SCF unconverged, 2 runs (12 atoms, 108 k-points, spin-polarised): 81 s to 2.5 min each on 16 vCPUs (AMD EPYC).", "Its runs, timed or not, include those on its reference."]}}